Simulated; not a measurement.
{"formula": "RbOsF6", "space_group": "R-3m", "property": "magnetic ground state among collinear orders", "method": {"name": "r²SCAN", "program": "dft", "known_error": "On insulators without a U in our tests, it told rightly whether a magnet has a net moment or is an antiferromagnet in 124 of 135, missed measured ordered moments by 0.4 μB on average, and gave an order to 9 of 22 that really have none. Its competing phases and elements may have used any of our builds. Put on one zero, their energies agreed within 0.13 meV per atom in nine of ten, but about one magnetic run in fifty ended in another state."}, "notes": ["The moments are spins alone, and a site's is that within a sphere whose radius is about 0.4 of its atom's shortest bond. That holds only a third to three quarters of a 4d or 5d ion's spin.", "The values with spin–orbit coupling rest on a further run, with no atom moved and the spins started along c. All the others leave it out.", "With spin–orbit coupling a gap in r²SCAN is usually too narrow, so it needn't be nearer the real one than the gap without.", "The magnetic orders were compared without spin–orbit coupling, which is strong on Os, and can change which is lowest."], "caution": "Some of these results are doubtful; see the notes after them.", "values": {"magnetic_order": "antiferromagnetic", "kind_of_order_is_decided_in_this_method": true, "net_moment_μB_per_formula_unit": 0.0, "site_moments_μB": {"Os": [1.42, -1.42], "F": [0.12, -0.12]}, "with_spin_orbit": {"sizes_of_spin_moments_μB": {"Os": 1.37}}, "without_it_on_the_same_k_points": {"sizes_of_spin_moments_μB": {"Os": 1.41}}, "list_of_orders": [{"order": "the ground state's order (spins opposed in all of the Os–Os pairs at 5.14 Å)", "energy_meV_per_magnetic_atom": -1.4}, {"order": "spins opposed in 2/3 of the Os–Os pairs at 5.14 Å", "energy_meV_per_magnetic_atom": -0.9}, {"order": "spins opposed in half of the Os–Os pairs at 5.14 Å", "energy_meV_per_magnetic_atom": -0.7}, {"order": "spins opposed in 1/3 of the Os–Os pairs at 5.14 Å", "energy_meV_per_magnetic_atom": -0.5}, {"order": "parallel spins", "energy_meV_per_magnetic_atom": 0}]}, "structure": {"cell": {"a": 7.733, "c": 7.623}, "sites": [["Rb", "3a", 0, 0, 0], ["Os", "3b", 0, 0, 0.5], ["F", "18h", 0.1136, 0.8864, 0.6468]], "relaxed_in": "r²SCAN", "starting_structure": "a calculated one from the Alexandria database"}, "ground_state": {"method": "r²SCAN", "program": "dft", "energy_above_hull_meV_per_atom": 0}, "notes_on_the_results": {"notes": ["By their coarse meshes of k-points, the list's energies can be several meV off.", "Spins are opposed in all of the Os–Os pairs at 5.14 Å and in none at 6.76 Å. The spins form alternating (001) layers, 2.5 Å apart.", "This is the lowest state found from six collinear starts. The list's distances and energies, per Os, are from rougher runs with fewer k-points, on the structure relaxed from parallel spins. With the full k-points, and relaxed only where that promised a gain, this state lies 1.4 meV per Os below parallel spins. Relaxing this order promised next to no gain, so its structure is the one to which the parallel start relaxed. The list leaves out the state without moments, which lies at +1633.", "Without a U, the gap in r²SCAN of a compound with moments on an open d shell can be several times too narrow."]}}